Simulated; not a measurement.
{"formula": "CaRhF6", "space_group": "R-3", "property": "magnetic ground state among collinear orders", "method": {"name": "r²SCAN", "program": "dft", "known_error": "On insulators without a U in our tests, it told rightly whether a magnet has a net moment or is an antiferromagnet in 124 of 135, missed measured ordered moments by 0.4 μB on average, and gave an order to 9 of 22 that really have none."}, "notes": ["The moments are spins alone, and a site's is that within a sphere whose radius is about 0.4 of its atom's shortest bond. That holds only a third to three quarters of a 4d or 5d ion's spin."], "caution": "Some of these results are doubtful; see the notes after them.", "structure": {"cell": {"a": 5.253, "c": 14.627}, "sites": [["Ca", "3a", 0, 0, 0], ["Rh", "3b", 0, 0, 0.5], ["F", "18f", -0.0042, 0.2928, 0.4231]], "relaxed_in": "r²SCAN", "starting_structure": "a calculated one from the Materials Project"}, "values": {"magnetic_order": "ferromagnetic", "kind_of_order_is_decided_in_this_method": false, "net_moment_μB_per_formula_unit": 1.0, "magnetisation_T": 0.1, "site_moments_μB": {"Rh": 0.59, "F": 0.04}, "list_of_orders": [{"order": "parallel spins", "energy_meV_per_magnetic_atom": 0}, {"order": "spins opposed in 2/3 of the Rh–Rh pairs at 5.25 Å and 1/3 at 5.74 Å", "energy_meV_per_magnetic_atom": 0.1}, {"order": "spins opposed in 2/3 of the Rh–Rh pairs at 5.25 Å and 2/3 at 5.74 Å", "energy_meV_per_magnetic_atom": 0.4}, {"order": "spins opposed in none of the Rh–Rh pairs at 5.25 Å and all at 5.74 Å", "energy_meV_per_magnetic_atom": 0.6}]}, "ground_state": {"method": "r²SCAN", "program": "dft", "energy_above_hull_meV_per_atom": 0}, "notes_on_the_results": {"notes": ["By their coarse meshes of k-points, the list's energies can be several meV off.", "The lowest orders that were compared lie within 1 meV per magnetic atom of each other, so in this method the crystal would order only below about 10 K, if at all, unless other pairs of spins couple more strongly.", "Learned potentials relaxed some other structures of this formula and put them higher, and DFT didn't calculate them, so one may still be lower.", "The magnetic order is undecided, since the lowest states are too close to rank with confidence. One of them has opposed spins and no net moment, and the values are for another.", "This is the lowest state found from five collinear starts. The list's distances and energies, per Rh, are from rougher runs with fewer k-points, on the structure relaxed from parallel spins. With the full k-points, and relaxed only where that promised a gain, the best other state lies 0.3 meV per Rh higher. The gap depends on the order: in r²SCAN and on the same k-points, another state, with opposed spins and no net moment, has a gap that is 0.12 eV wider. The list leaves out the state without moments, which lies at +278.", "Without a U, the gap in r²SCAN of a compound with moments on an open d shell can be several times too narrow.", "The ground state leaves out spin–orbit coupling, which is strong on Rh, and can change or remove the moments, and with them the order and any gap."]}}